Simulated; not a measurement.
{"material": "amorphous SiO₂/largely crystalline HfO₂ with an oxide layer of 75% Dy and 25% Sc", "family": "dipole layers between amorphous silica and largely crystalline hafnia", "design": {"dopant": "Sc", "codopant": "Dy", "share": 75}, "added_cations_1e14_per_cm2": {"Dy": 5.44, "Sc": 1.81}, "method": "Learned potentials made this structure. NEP89 quenched the two films, and PET-MAD relaxed them, and then, with every mass set to 25 u, melted the middle of the stack at 5000 K, held it at 3200 K for 4.5 ps, cooled it to 1400 K in 9 ps and then to 100 K, and relaxed it. r²SCAN in our DFT code at 500 eV (PAW, Γ point, dipole correction) then relaxed it for up to 12 steps, towards 0.12 eV/Å. Atoms tagged 0 stayed where the potentials put them, and those tagged 2 moved as one body. The undoped stacks' and crystalline oxides' values were calculated beforehand in our DFT code, with the same PAW files. A threshold shift is the vacuum step of a blank, which is the same stack with a layer of HfO₂, less this stack's. The learned potential is poor for open 4f shells, so it melted Y in place of Dy, and only the DFT relaxation tells the two apart. There Dy is trivalent, with its 4f electrons held in the core, so their levels are left out of the gap.", "check_against_measurements": "This method missed its check: for six elements, differences between mean shifts were 0.32 V off, where 0.25 was allowed and predicting no change gives 0.44. That supports a large change's direction, and not its size. The other quantities are unchecked. Measured with Dy alone, in other stacks: about −0.25 V from a 1 nm cap, of which an unknown share reached the interface (Van Elshocht et al., Journal of Vacuum Science and Technology B 27, 209, 2009). Measured with Sc alone, in other stacks: −0.05 V for a whole film of its oxide, with fixed charge taken out (Adachi et al., ECS Transactions 11(4), 157, 2007).", "limits": "There is no silicon channel, gate metal or fixed charge, and the layer was put at the interface by hand. The potentials have no explicit long-range electrostatics. PET-MAD's energies favour large dipoles more than r²SCAN's do, so it probably exaggerates differences between layers. The slab's free faces can set its gap. The melt's height is fixed by an assumed volume for each oxide, which the added thickness mostly repeats.", "note": "This is one small glass. Its step scatters from glass to glass by 0.6 to 1.2 V, depending on the layer, so only the mean of many is a prediction. A state's shares are as our DFT code divides it among the atoms, and another division would give other shares.", "caution": "Some of these results are doubtful; see the notes after them.", "zero_of_the_shifts": "The blank only adds HfO₂ to HfO₂, which should shift nothing, yet its vacuum step lies 0.26 ± 0.05 V from that of the stack with no layer, for an unknown cause. So the zero of these shifts is unsure by about that much, and those from the blank were mostly more negative than the measured ones.", "threshold_shift_of_all_cells_V": {"mean": -0.432, "standard_error": 0.078, "cells": 127, "mean_from_the_stack_with_no_layer": -0.169}, "r2SCAN": {"vacuum_step_hafnia_less_silica_eV": 0.057, "slab_gap_eV": 3.399, "highest_filled_state_shares": {"O": 0.96, "Si": 0.0, "Hf": 0.03, "Dy": 0.01, "Sc": 0.0}, "lowest_empty_state_shares": {"O": 0.57, "Si": 0.41, "Hf": 0.0, "Dy": 0.01, "Sc": 0.0}, "threshold_shift_V": -1.702, "largest_force_left_eV_per_angstrom": 0.113, "dopants": {"Dy": {"effective_coordination_number": 4.98, "oxygen_bond_angstrom": 2.244, "share_of_its_oxygens_on_Si": 0.48, "share_of_its_oxygens_on_Hf": 0.59}, "Sc": {"effective_coordination_number": 3.73, "oxygen_bond_angstrom": 1.978, "share_of_its_oxygens_on_Si": 0.25, "share_of_its_oxygens_on_Hf": 0.62}}, "Si_O_Si_bridges": 40, "oxygens_on_one_Si": 14, "O_O_bonds": 0}, "structure_from_the_learned_potentials": {"cell_angstrom": [10.5, 10.5, 29.0], "elements": "O Si Si O O Si Si O O Si O O Si O O O O O Si O O O O O O O O O Si O O Si O O O Si Si O O O Si O O O Si O O Si O O Si Si Si O Si O O O O Si O O Si Si Si O Si Si O O O O O O Hf O Hf Hf O O O O Hf Hf O Hf O O O O O O Hf Hf O O Hf Hf O O Hf O O Hf Hf O O O O Hf Hf O O Hf O O Hf O O O O O Hf O O Hf O Hf O Hf O O O O Hf O O O Hf O O O O Hf O O Dy O O Dy Dy Dy O O Sc O O Dy Sc O Dy O O O", "tags": "01110100000101101000111101010101000000001111011110100011100101011101100111221122212122111222121122112212222111121121112212121211122222121122112111111111111111111111", "positions_angstrom": [[0.079, 10.281, 7.693], [7.596, 4.469, 14.253], [9.136, 5.327, 11.533], [1.025, 3.457, 9.844], [1.404, 2.57, 7.489], [6.078, 2.569, 8.931], [5.028, 10.358, 7.057], [2.867, 2.865, 5.379], [10.083, 4.404, 7.713], [9.795, 4.608, 6.101], [2.537, 8.238, 8.461], [9.126, 4.055, 10.446], [1.362, 2.436, 5.868], [7.701, 8.569, 12.182], [5.559, 10.36, 11.119], [9.0, 10.304, 5.534], [8.658, 6.668, 10.712], [5.268, 10.115, 8.636], [1.043, 3.939, 8.289], [8.203, 4.44, 5.75], [8.755, 9.329, 9.636], [5.42, 6.378, 11.977], [0.005, 2.565, 12.144], [0.778, 9.438, 9.883], [4.459, 1.349, 6.754], [10.227, 10.198, 12.226], [0.972, 0.906, 5.477], [4.161, 8.13, 10.449], [0.024, 10.211, 6.055], [4.892, 2.209, 12.14], [4.045, 9.175, 6.524], [6.149, 1.341, 11.557], [6.815, 3.069, 7.533], [0.403, 8.743, 5.534], [2.076, 5.134, 7.894], [9.358, 0.05, 8.745], [3.682, 5.298, 8.116], [0.218, 3.483, 5.341], [10.279, 6.094, 5.651], [7.656, 1.917, 5.414], [4.229, 6.535, 10.96], [3.892, 8.668, 14.13], [8.302, 4.761, 12.783], [2.012, 0.877, 11.079], [0.621, 7.326, 6.274], [4.163, 5.454, 9.66], [7.313, 1.253, 12.605], [5.342, 9.189, 10.019], [6.585, 8.163, 9.82], [2.228, 7.192, 6.064], [2.284, 8.418, 14.246], [4.264, 2.882, 6.225], [7.805, 0.562, 6.279], [8.265, 0.832, 7.824], [10.152, 2.809, 10.643], [6.939, 2.0, 10.143], [4.592, 2.507, 9.383], [6.435, 10.212, 6.275], [4.238, 3.925, 7.482], [1.381, 6.64, 11.818], [4.31, 6.599, 7.362], [1.019, 6.968, 10.269], [3.308, 7.849, 7.072], [0.661, 0.065, 11.041], [1.08, 8.053, 9.108], [9.977, 1.222, 9.908], [7.058, 3.302, 5.962], [7.982, 8.175, 10.65], [2.862, 5.989, 11.711], [5.545, 3.432, 5.345], [0.199, 7.421, 7.859], [10.307, 9.255, 17.4], [9.233, 0.096, 15.454], [8.592, 7.467, 16.616], [4.386, 3.785, 22.134], [0.504, 3.787, 23.608], [6.48, 8.43, 19.577], [10.377, 9.163, 19.393], [5.802, 5.54, 21.651], [3.272, 5.534, 21.846], [2.946, 0.283, 23.656], [7.008, 0.823, 16.933], [7.05, 2.034, 23.234], [0.558, 5.847, 19.541], [8.523, 5.535, 21.846], [7.051, 9.033, 23.234], [6.248, 8.563, 17.562], [9.727, 7.203, 19.984], [8.376, 3.341, 15.173], [8.195, 7.283, 23.658], [5.755, 3.788, 23.606], [5.799, 2.037, 21.648], [2.896, 2.542, 16.822], [1.801, 9.032, 23.235], [4.127, 1.502, 15.196], [10.16, 3.936, 19.942], [1.8, 5.533, 23.236], [4.387, 7.285, 22.135], [1.665, 7.687, 19.485], [1.902, 7.262, 15.361], [1.8, 2.034, 23.234], [0.505, 0.287, 23.607], [4.32, 1.435, 17.738], [9.638, 3.784, 22.134], [9.637, 7.286, 22.134], [0.504, 7.289, 23.61], [0.55, 2.038, 21.65], [1.981, 2.848, 18.551], [9.777, 0.438, 20.117], [8.164, 9.479, 16.884], [6.252, 4.854, 19.302], [3.273, 9.034, 21.846], [6.864, 2.79, 18.967], [6.791, 6.485, 16.781], [8.196, 0.283, 23.657], [1.299, 2.028, 15.759], [7.959, 2.603, 17.106], [4.588, 3.723, 19.997], [2.945, 7.281, 23.658], [3.272, 2.036, 21.845], [7.15, 6.65, 19.382], [8.522, 9.035, 21.846], [4.331, 3.104, 14.123], [2.946, 3.784, 23.659], [1.063, 5.808, 17.636], [9.636, 0.285, 22.133], [4.572, 0.051, 20.024], [5.171, 1.907, 19.446], [10.48, 5.186, 14.971], [4.386, 0.285, 22.133], [5.754, 0.289, 23.607], [0.552, 5.539, 21.651], [8.523, 2.036, 21.844], [5.754, 7.288, 23.609], [3.104, 9.096, 19.282], [0.551, 9.038, 21.65], [1.52, 9.745, 14.728], [9.675, 1.998, 17.801], [7.051, 5.533, 23.235], [5.801, 9.038, 21.651], [1.572, 10.477, 19.153], [3.521, 8.838, 17.398], [8.196, 3.783, 23.658], [0.383, 2.065, 19.416], [6.838, 9.271, 14.989], [6.096, 3.905, 14.062], [3.03, 2.703, 11.082], [7.402, 5.971, 14.85], [7.463, 4.67, 17.507], [0.565, 3.413, 14.117], [8.431, 10.214, 13.473], [5.898, 7.577, 13.758], [4.528, 7.698, 19.974], [3.485, 4.132, 15.806], [0.552, 0.147, 16.108], [0.172, 5.569, 12.127], [2.63, 3.401, 13.105], [4.994, 10.098, 16.138], [0.025, 6.637, 16.109], [8.215, 9.337, 18.971], [3.372, 6.433, 16.802], [1.526, 7.868, 12.843], [5.093, 5.622, 17.983], [5.146, 6.827, 15.664]]}, "structure_after_r2SCAN": {"cell_angstrom": [10.5, 10.5, 29.0], "elements": "O Si Si O O Si Si O O Si O O Si O O O O O Si O O O O O O O O O Si O O Si O O O Si Si O O O Si O O O Si O O Si O O Si Si Si O Si O O O O Si O O Si Si Si O Si Si O O O O O O Hf O Hf Hf O O O O Hf Hf O Hf O O O O O O Hf Hf O O Hf Hf O O Hf O O Hf Hf O O O O Hf Hf O O Hf O O Hf O O O O O Hf O O Hf O Hf O Hf O O O O Hf O O O Hf O O O O Hf O O Dy O O Dy Dy Dy O O Sc O O Dy Sc O Dy O O O", "tags": "01110100000101101000111101010101000000001111011110100011100101011101100111221122212122111222121122112212222111121121112212121211122222121122112111111111111111111111", "positions_angstrom": [[0.079, 10.281, 7.693], [7.906, 4.427, 14.112], [9.245, 5.273, 11.358], [1.11, 3.428, 9.825], [1.404, 2.57, 7.489], [6.128, 2.565, 8.932], [5.028, 10.358, 7.057], [2.867, 2.865, 5.379], [10.083, 4.404, 7.713], [9.795, 4.608, 6.101], [2.537, 8.238, 8.461], [9.21, 3.965, 10.324], [1.362, 2.436, 5.868], [7.881, 8.513, 12.08], [5.696, 10.295, 11.1], [9.0, 10.304, 5.534], [8.761, 6.614, 10.531], [5.268, 10.115, 8.636], [1.043, 3.939, 8.289], [8.203, 4.44, 5.75], [8.79, 9.304, 9.583], [5.612, 6.23, 11.838], [0.157, 2.536, 12.102], [0.781, 9.349, 9.89], [4.459, 1.349, 6.754], [10.476, 10.206, 12.236], [0.972, 0.906, 5.477], [4.251, 8.067, 10.417], [0.024, 10.211, 6.055], [5.055, 2.186, 12.059], [4.045, 9.175, 6.524], [6.287, 1.281, 11.506], [6.815, 3.069, 7.533], [0.403, 8.743, 5.534], [2.076, 5.134, 7.894], [9.358, 0.05, 8.745], [3.682, 5.298, 8.116], [0.218, 3.483, 5.341], [10.279, 6.094, 5.651], [7.656, 1.917, 5.414], [4.337, 6.477, 10.95], [4.176, 8.319, 13.471], [8.375, 4.733, 12.576], [2.162, 0.848, 10.874], [0.621, 7.326, 6.274], [4.184, 5.421, 9.64], [7.481, 1.228, 12.52], [5.408, 9.147, 9.993], [6.65, 8.124, 9.742], [2.228, 7.192, 6.064], [2.645, 8.321, 13.942], [4.264, 2.882, 6.225], [7.805, 0.562, 6.279], [8.265, 0.832, 7.824], [10.249, 2.752, 10.614], [7.017, 1.928, 10.08], [4.65, 2.538, 9.38], [6.435, 10.212, 6.275], [4.238, 3.925, 7.482], [1.483, 6.536, 11.76], [4.31, 6.599, 7.362], [1.171, 6.855, 10.198], [3.308, 7.849, 7.072], [0.831, 0.021, 10.992], [1.104, 7.994, 9.105], [10.029, 1.189, 9.885], [7.058, 3.302, 5.962], [8.063, 8.111, 10.542], [2.983, 5.922, 11.724], [5.545, 3.432, 5.345], [0.199, 7.421, 7.859], [10.946, 9.218, 17.138], [9.747, 0.079, 15.234], [9.091, 7.512, 16.314], [5.132, 3.771, 21.911], [1.25, 3.774, 23.385], [7.157, 8.47, 19.395], [11.066, 9.152, 19.138], [6.547, 5.526, 21.428], [4.018, 5.52, 21.623], [3.692, 0.269, 23.434], [7.561, 0.854, 16.801], [7.796, 2.02, 23.011], [1.234, 5.809, 19.315], [9.269, 5.521, 21.623], [7.796, 9.019, 23.011], [6.854, 8.656, 17.413], [10.451, 7.205, 19.752], [8.863, 3.346, 14.925], [8.941, 7.269, 23.435], [6.501, 3.774, 23.383], [6.545, 2.023, 21.426], [3.396, 2.552, 16.705], [2.547, 9.018, 23.013], [4.528, 1.499, 15.08], [10.761, 3.936, 19.761], [2.546, 5.52, 23.014], [5.133, 7.271, 21.912], [2.449, 7.552, 19.183], [2.373, 7.321, 15.221], [2.546, 2.02, 23.011], [1.251, 0.273, 23.384], [4.919, 1.536, 17.596], [10.384, 3.771, 21.911], [10.383, 7.272, 21.911], [1.25, 7.275, 23.387], [1.296, 2.024, 21.428], [2.553, 2.916, 18.447], [10.463, 0.413, 19.88], [8.762, 9.479, 16.709], [6.853, 4.909, 19.07], [4.019, 9.02, 21.623], [7.53, 2.851, 18.778], [7.258, 6.559, 16.583], [8.942, 0.269, 23.434], [1.768, 2.002, 15.681], [8.496, 2.657, 16.92], [5.264, 3.719, 19.793], [3.691, 7.267, 23.436], [4.018, 2.022, 21.622], [7.795, 6.683, 19.057], [9.268, 9.021, 21.623], [4.621, 3.096, 14.001], [3.692, 3.77, 23.437], [1.551, 5.769, 17.392], [10.382, 0.271, 21.91], [5.345, 0.003, 19.779], [5.875, 1.913, 19.261], [10.929, 5.238, 14.733], [5.132, 0.271, 21.91], [6.5, 0.275, 23.384], [1.298, 5.525, 21.429], [9.269, 2.022, 21.621], [6.5, 7.274, 23.387], [3.787, 9.066, 19.129], [1.297, 9.024, 21.427], [2.134, 9.78, 14.377], [10.208, 2.099, 17.609], [7.797, 5.52, 23.013], [6.547, 9.024, 21.428], [2.258, 10.403, 18.944], [4.151, 8.892, 17.231], [8.942, 3.77, 23.436], [0.939, 2.108, 19.217], [7.213, 9.3, 14.834], [6.436, 3.781, 14.076], [3.126, 2.706, 11.054], [7.737, 5.934, 14.682], [7.979, 4.706, 17.242], [0.8, 3.332, 14.097], [8.641, 10.204, 13.37], [6.199, 7.536, 13.559], [5.25, 7.668, 19.776], [3.917, 4.146, 15.698], [1.126, 0.08, 15.783], [0.259, 5.475, 11.975], [2.836, 3.349, 13.07], [5.621, 10.245, 16.126], [0.513, 6.66, 15.905], [8.914, 9.327, 18.754], [3.838, 6.558, 16.729], [1.559, 7.775, 12.769], [5.63, 5.662, 17.789], [5.569, 6.99, 15.553]]}, "notes_on_the_results": {"known_limit": "Where our DFT code holds a lanthanide's 4f shell in the core, it uses pslibrary's PAW files with an added f projector. That projector was set by agreement with VASP, so a repeat in VASP isn't wholly independent. "}, "run_times": ["melt and quench of 2 cells with the learned potential PET-MAD, 64 runs (164 atoms): 2,870 to 5,125 s each on 4 vCPUs (AMD EPYC).", "r²SCAN relaxation in our DFT code, 128 runs (164 atoms): 122 to 1,159 s each on 16 vCPUs (AMD EPYC, Intel Xeon).", "HSE06 single point in our DFT code, 4 runs (164 atoms): 461 to 818 s each on 16 vCPUs (AMD EPYC, Intel Xeon)."]}